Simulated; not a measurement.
{"formula": "Zn2GeS4", "space_group": "I-42m", "property": "electric field gradients and quadrupole couplings", "method": {"name": "r²SCAN", "program": "dft", "known_error": "In our tests on 74 crystals, 83 quadrupole couplings of various elements lay typically 10% from the measured ones, and within 25% four times in five, though small ones can be far off."}, "notes": ["The gradients are for atoms at rest. Vzz is the tensor's principal value of largest size. A coupling is the size of eQVzz/h, for the isotope's tabulated quadrupole moment Q (Stone, IAEA, INDC(NDS)-0833, 2021).", "The remaining notes are on the crystal's structure and ground state.", "The gap in r²SCAN is typically 20 to 30% too narrow, by our tests."], "values": {"sites": {"Zn": {"Vzz_1e21_V_per_m2": 0.66, "asymmetry": 0.0, "Vzz_axis": "along c", "isotope": "67Zn", "quadrupole_coupling_size_MHz": 1.96, "highest_NQR_line_MHz": 0.587}, "Ge": {"Vzz_1e21_V_per_m2": 0.17, "asymmetry": 0.0, "isotope": "73Ge", "quadrupole_coupling_size_MHz": 0.805, "highest_NQR_line_MHz": 0.134}, "S": {"Vzz_1e21_V_per_m2": 12.7, "asymmetry": 0.79, "isotope": "33S", "quadrupole_coupling_size_MHz": 21.3, "highest_NQR_line_MHz": 11.7}}}, "structure": {"cell": {"a": 5.456, "c": 9.988}, "sites": [["Zn", "4d", 0, 0.5, 0.25], ["Ge", "2a", 0, 0, 0], ["S", "8i", 0.2445, 0.2445, 0.1179]], "relaxed_in": "r²SCAN", "starting_structure": "a calculated one from the Materials Project"}, "ground_state": {"method": "r²SCAN", "program": "dft", "energy_above_hull_meV_per_atom": 7, "magnetic_order": "none"}, "run_times": {"this_property": ["r²SCAN single point with electric field gradients (7 atoms, 245 k-points): 8 s on 4 vCPUs (AMD EPYC)."]}}